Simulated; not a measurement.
{"step": "CH* → C* + H*", "face": "Pt(111)", "about": "Part of a network of reactions for the thermal atomic layer deposition of Pt on itself. The slab was cut from the crystal at rev-vdW-DF2's lattice (a = 3.954 Å), and is 6.8 Å thick, with its lowest 50% of atoms held. In rev-vdW-DF2's tests of this slab with Cl, CO and an adatom, a finer k-mesh than the energies' moved an energy of adsorption by up to 0.02 eV (1.5%), a wider cell (where the site was the same) by 0.03 eV (1.7%), and more held layers by 0.04 eV (2.7%), where the percentages are of those energies' mean size.", "method": "Plane-wave PAW DFT in our DFT code. rev-vdW-DF2 made the structures and vibrations, from starts that learned potentials proposed, and r²SCAN+rVV10, optB88-vdW and RPBE are single points on those structures. optB88-vdW is close kin to rev-vdW-DF2, so their agreement shows little, and RPBE has no dispersion, so it binds large fragments too weakly. A star marks what is adsorbed. Each fragment is alone in its cell on a clean face, where a film that grows is crowded and rough. Energies are electronic, with no zero-point energy unless they say so. The slab is Pt76, with its lowest 38 atoms held, in a cell of 1.29 nm² by 22.5 Å, with a dipole correction. Its k-mesh is 2×2 shifted for structures and 3×3 shifted for energies, which are extrapolated from a Gaussian smearing of 0.2 eV. Each energy had a search for lower electronic states. rev-vdW-DF2's also tested for a magnet, and the other methods have spin only where it found one. Wavenumbers are with the slab held still, so by the reduced mass the stretch of a bond to one of its atoms is too low, by up to about half where that atom is much the lighter. Reactants and products are each at their lowest found, and apart, from runs that aren't among those timed here. Atoms count as bonded within 1.22 times the sum of their covalent radii plus 0.1 Å, and hollows of different stacking aren't told apart.", "search": "The learned potential PET-MAD began 18 scans and 40 guesses with the bonds half made, and refined the lowest, which it also tried at 24 other places. Another learned potential climbed from 32 copies of the lowest tops. DFT tried 2 of the lowest paths, and a lower one may exist. Moves between sites and conformers are taken to be faster than the step. One calculator jumped between all these structures, which is the likely cause of any warning on its trajectory's energy.", "known_errors": ["Against 15 barriers of small molecules on Ru, Rh, Ir and NiAl, derived from measurements (three are those of functionals that match molecular beams, one of them RPBE), the mean absolute error was 0.41 eV (46% of the mean size) in rev-vdW-DF2, 0.50 (55%) in r²SCAN+rVV10, 0.35 (39%) in optB88-vdW and 0.16 (18%) in RPBE. On average rev-vdW-DF2 put the 7 from the gas 0.56 eV (77%) too low, the 5 splittings on the surface 0.29 eV (31%) too low and the 3 recombinations 0.28 eV (22%) too high. In rev-vdW-DF2, 29 differences between them of over 0.2 eV (0.87 on average) were 58% off, and 86% had the right sign. So rev-vdW-DF2 missed our pass mark (0.2 eV and 25%, with differences under 50% off and 85% right in sign). RPBE met it. Trends between faces are barely tested. No measured case had a halogen, a precursor or a large ligand, or was on Mo or a silicide.", "A random 162 steps were searched again on PET-MAD alone, about three times as hard and from another seed. In rev-vdW-DF2 its top was over 0.1 eV lower (about 14% of a typical barrier) in 24, and that much higher in 11. Only 10 of the lower ones were converged saddles that lead to the products, and those were at most 0.5 eV lower.", "As a test of the program alone, VASP made r²SCAN+rVV10 single points on the same structures for 1099 steps of smaller fragments without spin. Its barriers differed from our DFT code's by a mean 0.004 eV (0.6% of their mean size), and by at most 0.03."], "outcome": "The top is a saddle that was converged on DFT's forces, with a negative curvature along its mode. DFT relaxations from its two sides gave the structures before and after it. Those could stop at 0.05 eV/Å, so either may be a shelf and no true minimum.", "top_above_the_reactants_eV": {"rev-vdW-DF2": 1.2, "r²SCAN+rVV10": 1.1, "optB88-vdW": 1.3, "RPBE": 1.36, "range": "0.26 eV, 21% of their mean size (0.20 eV without RPBE)"}, "reaction_energy_eV": {"rev-vdW-DF2": 0.46, "r²SCAN+rVV10": 0.29, "optB88-vdW": 0.55, "RPBE": 0.61, "range": "0.32 eV, 67% of their mean size (0.26 eV without RPBE)", "signs": "agree"}, "rates": {"about": "By transition-state theory, at kT/h over the highest in free energy of the top and the two sides, with no tunnelling, diffusion or count of equivalent paths. Where two fragments meet, a constant is per site, and is to be multiplied by both coverages. The adsorbate's atoms vibrate harmonically on a rigid slab, with imaginary modes and those under 50 cm⁻¹ raised to that, which understates the entropy of what is loosely bound.", "°C": [200, 300, 400], "forward": {"rev-vdW-DF2_zero_point_change_to_the_top_eV": -0.13, "rev-vdW-DF2_prefactor_over_the_top_at_300_°C_per_s": "1.2e+13", "log10_rate_constant_per_s": {"rev-vdW-DF2": [1.6, 3.6, 5.1], "r²SCAN+rVV10": [2.6, 4.5, 5.8], "optB88-vdW": [0.5, 2.8, 4.4], "RPBE": [-0.1, 2.2, 3.9], "range": [2.7, 2.3, 1.9], "range_without_RPBE": [2.1, 1.7, 1.4]}}, "backward": {"rev-vdW-DF2_zero_point_change_to_the_top_eV": 0.0, "rev-vdW-DF2_prefactor_over_the_top_at_300_°C_per_s": "1.0e+13", "log10_rate_constant_per_s": {"rev-vdW-DF2": [5.0, 6.4, 7.4], "r²SCAN+rVV10": [4.3, 5.8, 6.9], "optB88-vdW": [4.9, 6.4, 7.4], "RPBE": [4.9, 6.4, 7.4], "range": [0.7, 0.6, 0.5], "range_without_RPBE": [0.7, 0.6, 0.5]}}}, "in_rev-vdW-DF2": {"apart": {"CH*": "C to 3 Pt", "C*": "C to 3 Pt", "H*": "H to 3 Pt"}, "along_the_path": {"before": {"eV_against_the_top_on_the_structures_mesh": -1.2, "parting_C1–H2_Å": 1.1, "bonded": "C to 3 Pt"}, "top": {"eV_against_the_top_on_the_structures_mesh": 0.0, "parting_C1–H2_Å": 1.54, "bonded": "C to 3 Pt; H to 1 Pt"}, "after": {"eV_against_the_top_on_the_structures_mesh": -0.48, "parting_C1–H2_Å": 2.6, "bonded": "C to 3 Pt; H to 1 Pt"}}, "at_the_top": {"bonds_to_the_slab_Å": {"C1–Pt(s)": [1.9, 1.9, 1.98], "H2–Pt(s)": [1.66]}, "bader_charge_e": -0.18, "bader_charges_e": {"C1": -0.26, "H2": 0.09}, "work_function_eV": {"clean": 5.95, "with_it": 5.81}, "d_band_centre_of_the_bonded_atoms_when_clean_eV": -2.18, "largest_move_of_a_slab_atom_Å": 0.28, "wavenumbers_cm-1": "922i 404 484 588 666 1829", "structure_Å": "C1 0.00 0.00 0.83; H2 -0.76 1.03 1.70; Pt(s) 1.74 0.23 0.11; Pt(s) -1.11 1.49 0.15; Pt(s) -0.72 -1.61 0.12"}}, "run_times": ["a search for a fragment's poses with the learned potential PET-MAD (78 atoms): 88 s on 16 vCPUs (Intel Xeon).", "a search for a step's saddles with the learned potential PET-MAD (78 atoms): 1,016 s on 16 vCPUs (Intel Xeon).", "rev-vdW-DF2 search for a saddle and its ends in our DFT code, with the learned potential PET-MAD choosing the steps (78 atoms): 1,712 s on 16 vCPUs (Intel Xeon).", "rev-vdW-DF2 relaxation of a slab in our DFT code (76 atoms): 85 s on 16 vCPUs (Intel Xeon).", "rev-vdW-DF2 single point on a slab in our DFT code, with a search for lower electronic states, 3 runs (76 to 78 atoms): 46 to 482 s each on 16 vCPUs (AMD EPYC, Intel Xeon).", "r²SCAN+rVV10 single point on a slab in our DFT code, with a search for lower electronic states, 2 runs (76 to 78 atoms): 208 to 244 s each on 16 vCPUs (AMD EPYC).", "optB88-vdW single point on a slab in our DFT code, with a search for lower electronic states, 2 runs (76 to 78 atoms): 71 to 100 s each on 16 vCPUs (AMD EPYC, Intel Xeon).", "RPBE single point on a slab in our DFT code, with a search for lower electronic states, 2 runs (76 to 78 atoms): 78 to 166 s each on 16 vCPUs (AMD EPYC, Intel Xeon).", "searches for saddles and their ends with a learned potential, and not DFT (78 atoms): 12 s on one shared H100.", "rev-vdW-DF2 force constants of an adsorbate by finite differences in our DFT code (78 atoms): 734 s on 16 vCPUs (Intel Xeon)."]}